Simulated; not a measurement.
{"formula": "CdZn4S5", "space_group": "P3m1", "property": "point defect", "of": {"defect": "Al on Zn's site", "site": ["Zn", "1b", "1/3", "2/3", 0.6998]}, "method": {"name": "DD-RSH-CAM supercell at one k-point, with the atoms held where r²SCAN left them after a search in PBEsol, and corrected for its size", "program": "VASP 6.6.1, with our DFT code for the band gap and the permittivities, and pydefect 0.10.1 for the correction", "known_error": "Seventeen donors' levels were 0.19 eV from measured ones on average, but the six deeper than 0.1 eV were 0.4 off and the worst 1.7."}, "notes": ["The exact exchange is cut off at 9.6 Å, the radius of a sphere of the supercell's volume, but the nearest images lie only 11.6 Å apart. A bond's or an ion's electrons spread over an Å or two, so they partly exchange with their own copies, which lowers the valence band, and can put a level in DD-RSH-CAM too high in the gap by perhaps 0.2 eV.", "The remaining notes are on the crystal's structure and ground state.", "The gap in r²SCAN is typically 20 to 30% too narrow, by our tests."], "caution": "Some of these results are doubtful; see the notes after them.", "structure": {"cell": {"a": 3.864, "c": 31.972}, "sites": [["Cd", "1a", 0, 0, 0], ["Cd", "1a", 0, 0, 0.2094], ["Zn", "1a", 0, 0, 0.4092], ["Zn", "1a", 0, 0, 0.6029], ["Zn", "1a", 0, 0, 0.7966], ["Zn", "1b", "1/3", "2/3", 0.1027], ["Zn", "1b", "1/3", "2/3", 0.3123], ["Zn", "1b", "1/3", "2/3", 0.506], ["Zn", "1b", "1/3", "2/3", 0.6998], ["Zn", "1b", "1/3", "2/3", 0.8932], ["S", "1a", 0, 0, 0.0791], ["S", "1a", 0, 0, 0.2885], ["S", "1a", 0, 0, 0.4822], ["S", "1a", 0, 0, 0.676], ["S", "1a", 0, 0, 0.8697], ["S", "1b", "1/3", "2/3", 0.1754], ["S", "1b", "1/3", "2/3", 0.3854], ["S", "1b", "1/3", "2/3", 0.5791], ["S", "1b", "1/3", "2/3", 0.7728], ["S", "1b", "1/3", "2/3", 0.9659]], "relaxed_in": "r²SCAN", "starting_structure": "a calculated one from the Materials Project"}, "values": {"stable_charges": null, "transition_levels": null}, "ground_state": {"method": "r²SCAN", "program": "our DFT code", "energy_above_hull_meV_per_atom": 23, "magnetic_order": "none"}, "notes_on_the_results": {"notes": ["Charges from +1 to −1 were calculated, in a supercell of 180 atoms whose images lie 11.6 Å apart. There, at one mean-value k-point, away from Γ, VASP relaxed ten defect structures with PBEsol, and then, with r²SCAN, the best at each charge that the defect held. A relaxation stops, often at its first step in the second functional, once it is predicted to gain under 4 meV more in the first or 8 meV in the second, and that gain is counted. One that runs out of steps may have up to 50 meV left. The size correction (after Kumagai and Oba) uses a static permittivity of 8.5 to 8.8 by axis. Of three sites it is on the one that is lowest at a charge of +1, by 0.01 and 0.05 eV in PBEsol. Its other charges were started only there, and on another site its levels may differ. Of the eight sites that Zn has, only three were calculated.", "VASP then ran DD-RSH-CAM on two of the defect's structures and on the perfect cell, with the atoms held. Those are the states that were stable in r²SCAN or might become so, and the hybrid hasn't tested any other charge. The valence-band top is the perfect cell's highest level, moved by r²SCAN's step from its k-point to the true top, and the gap of 3.1 eV is DD-RSH-CAM's by our DFT code. DD-RSH-CAM's share of exact exchange falls from 100% at short range to 18% at long range, which is the inverse of the crystal's electronic permittivity, and is half way between at 0.4 Å.", "Its levels in DD-RSH-CAM aren't settled, since the exact exchange reaches too far for a supercell of this shape.", "Counting from the valence-band top, the study from r²SCAN's energies, in HSE06's gap of 2.6 eV, has (+1/0) shallow, about 0.046 eV from the conduction-band bottom by a hydrogen-like model.", "These further numbers aren't settled. By DD-RSH-CAM's own states, at +1 and 0, the charge is +1 throughout the gap."]}, "run_times": {"this_property": ["Our DFT code, r²SCAN DFPT permittivity and Born charges with their ground state (20 atoms, 49 k-points, further k-points of its own for the field's response): 84 s on 16 vCPUs (AMD EPYC).", "Our DFT code, RPA@r²SCAN dielectric matrix at one q-point with its ground state (20 atoms, 4 k-points, 1,724 empty bands, 150 eV screening cutoff): 47 s on 16 vCPUs (AMD EPYC).", "Our DFT code, DD-RSH-CAM single point (20 atoms, 36 k-points): 1.7 min on 16 vCPUs (AMD EPYC).", "Our DFT code, r²SCAN single point (20 atoms, 36 k-points): 11 s on 4 vCPUs (Intel Xeon 6975P-C).", "Our DFT code, HSE06 single point (20 atoms, 36 k-points): 73 s on 16 vCPUs (AMD EPYC).", "Our DFT code, r²SCAN single point with band energies (20 atoms, 64 k-points, bands at 4 k-points): 19 s on 4 vCPUs (AMD EPYC).", "Our DFT code, r²SCAN DFPT Γ-point phonons, permittivity and Born charges with their ground state (20 atoms, 49 k-points, further k-points of its own for the field's response): 2.2 min on 16 vCPUs (AMD EPYC).", "pydefect, finite-size charge corrections, 11 runs: 3 to 8 s each on 4 vCPUs, summing to 40 s.", "Its runs, timed or not, include those on the perfect crystal, and the semilocal search for the defect's structures."]}}